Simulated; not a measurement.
{"formula": "MgZnNiMnTi4O12", "space_group": "P1", "property": "altermagnetism and spin splitting", "method": {"name": "r²SCAN+U (U = 2.4 eV on Ni, 1.7 eV on Mn and 1.4 eV on Ti)", "program": "dft", "known_error": "Its classing of a given order agreed with a second analysis for all 137 antiferromagnets in our tests, so it is as sure as the calculated order and structure."}, "notes": ["The remaining notes are on the crystal's structure and ground state.", "In our tests on oxides, the gap in r²SCAN with a U missed measured ones by 0.5 eV on average, and was about as often too wide as too narrow.", "r²SCAN+U can choose the wrong magnetic order, or give one to a crystal that really has none."], "structure": {"cell": {"a": 5.082, "b": 5.494, "c": 8.808, "alpha": 105.41, "beta": 90.03, "gamma": 117.49}, "sites": [["Mg", "1a", -0.0001, -0.0001, 0.0005], ["Zn", "1a", 0.5075, 0.0196, 0.4975], ["Ni", "1a", 0.4415, 0.884, 0.1451], ["Mn", "1a", 0.9271, 0.8582, 0.6388], ["Ti", "1a", 0.1817, 0.3762, 0.3919], ["Ti", "1a", 0.2511, 0.501, 0.7512], ["Ti", "1a", 0.69, 0.3724, 0.8936], ["Ti", "1a", 0.7467, 0.5006, 0.2434], ["O", "1a", 0.0075, 0.675, 0.8016], ["O", "1a", 0.0301, 0.6711, 0.4262], ["O", "1a", 0.4113, 0.2052, 0.7072], ["O", "1a", 0.4272, 0.198, 0.3436], ["O", "1a", 0.4602, 0.1962, 0.0389], ["O", "1a", 0.4611, 0.6721, 0.6007], ["O", "1a", 0.5019, 0.6729, 0.2923], ["O", "1a", 0.5336, 0.6765, 0.9352], ["O", "1a", 0.8995, 0.1936, 0.2063], ["O", "1a", 0.9339, 0.1998, 0.8477], ["O", "1a", 0.9579, 0.2023, 0.5388], ["O", "1a", 0.9773, 0.6753, 0.1003]], "relaxed_in": "r²SCAN+U (U = 2.4 eV on Ni, 1.7 eV on Mn and 1.4 eV on Ti)", "starting_structure": "a calculated one from the Materials Project"}, "values": {"is_altermagnet": false, "largest_spin_moment_within_a_sphere_μB": 4.11}, "ground_state": {"method": "r²SCAN+U", "program": "dft", "energy_above_hull_meV_per_atom": 12, "magnetic_order": "antiferromagnetic"}, "notes_on_the_results": {"notes": ["In the calculated order, spins are parallel out to 5.10 Å, and opposed in all of the Mn–Ni pairs at 5.39 Å and in all of the Mn–Mn pairs at 5.50 Å. The real crystal's pattern can be another.", "It isn't an altermagnet, since a translation takes one spin's atoms to the other's, which makes the two spins' bands the same at every k-point. None of the orders that were searched is one."]}}